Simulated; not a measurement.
{"formula": "Cs4SiTe4", "space_group": "P-43n", "property": "relaxed structure and formation energy", "method": {"name": "r²SCAN+rVV10", "program": "dft"}, "notes": ["A learned potential took the relaxation's first steps, and DFT finished it. No distortion of lower symmetry was looked for, except any that an order of spins or orbitals brings, so the crystal may be unstable against one.", "The values with spin–orbit coupling rest on a further run, with no atom moved. All the others leave it out.", "The hull is built from a list of measured and predicted phases of these elements, in the same method. Most of those were relaxed by a learned potential and then loosely by DFT, which in a few left the potential's cell as it was.", "A label such as Cs1 counts that element's sites, in the structure's order.", "The formation energy is relative to bcc Cs, diamond Si and trigonal Te.", "Our list of phases has no other structure of this formula, so none was compared.", "The gap in r²SCAN+rVV10 is typically 20 to 30% too narrow, by our tests.", "With spin–orbit coupling a gap in r²SCAN+rVV10 is usually too narrow, so it needn't be nearer the real one than the gap without."], "caution": "Some of these results are doubtful; see the notes after them.", "values": {"formation_energy_eV_per_atom": -1.049, "energy_above_hull_meV_per_atom": 0, "cohesive_energy_eV_per_atom": 3.04, "band_gap_eV": 2.3, "gap_is_direct": true, "least_direct_gap_eV": 2.3, "density_g_per_cm3": 4.16, "volume_Å3_per_atom": 47.5, "magnetic_order": "none", "formation_energy_with_spin_orbit_eV_per_atom": -1.045, "band_gap_with_spin_orbit_eV": 2.19, "least_direct_gap_with_spin_orbit_eV": 2.21, "dimensions_of_bonding": 3, "is_polar": false, "nearest_neighbours_Å": {"Si–Te": 2.52, "Cs–Te": 3.82}, "neighbours": {"Cs1": "6 Te (3 at 3.90 and 3 at 3.92 Å) and 1 Si at 3.93 Å", "Cs2": "6 Te at 3.82 to 3.94 Å and 1 Si at 3.91 Å", "Si1": "4 Te at 2.52 Å [SiTe₄ tetrahedron]", "Si2": "4 Te at 2.53 Å [SiTe₄ tetrahedron, angles 107 to 114°]", "Te1": "1 Si at 2.52 Å and 6 Cs (3 at 3.86 and 3 at 3.90 Å)", "Te2": "1 Si at 2.53 Å and 6 Cs at 3.82 to 3.94 Å"}, "lowest_mixture_of_other_formulas": [{"formula": "Cs3SiTe3", "space_group": "C2/m", "share_of_atoms": 0.778, "formation_energy_eV_per_atom": -1.021, "structure_is_by_analogy": true}, {"formula": "Cs2Te2", "space_group": "Pbam", "share_of_atoms": 0.222, "formation_energy_eV_per_atom": -1.103, "structure_is_from": "the Materials Project"}], "energy_above_that_mixture_meV_per_atom": -10}, "measured": ["Measured at an unlisted temperature: a = 15.081 Å (Schlirf and Deiseroth, Zeitschrift für Kristallographie - New Crystal Structures 216, 25, 2001; COD 8100897). The relaxed volume is 0.3% smaller. In the measured cell, the relaxed fractional coordinates put every atom within 0.03 Å of its measured place.", "Measured: volume 47.64 Å³/atom (293 K, diffraction)."], "structure": {"cell": {"a": 15.066}, "sites": [["Cs", "8e", 0.1505, 0.1505, 0.1505], ["Cs", "24i", 0.0874, 0.3496, 0.8654], ["Si", "2a", 0, 0, 0], ["Si", "6c", 0.25, 0.5, 0], ["Te", "8e", 0.4033, 0.4033, 0.4033], ["Te", "24i", 0.0937, 0.3417, 0.6051]], "relaxed_in": "r²SCAN+rVV10", "before_relaxation": {"source": "a measured one from the Crystallography Open Database", "space_group": "P-43n", "cell": {"a": 15.081}, "sites": [["Cs", "8e", 0.1511, 0.1511, 0.1511], ["Cs", "24i", 0.087, 0.3493, 0.8661], ["Si", "2a", 0, 0, 0], ["Si", "6c", 0.25, 0.5, 0], ["Te", "8e", 0.4039, 0.4039, 0.4039], ["Te", "24i", 0.0925, 0.341, 0.6053]]}}, "notes_on_the_results": {"notes": ["The relaxed crystal is itself among the listed phases, one from the Materials Project, and the Materials Project or the COD lists a sample in its space group.", "No moments survive from a start with parallel spins.", "The band gap is direct, at a point near k = (0.22, 0, 0). The conduction bands are as low at a point near k = (0.17, 0.17, 0.17), to within 0.01 eV. Here k is in the reciprocal axes of the conventional cell.", "Its band edges weren't searched for again with spin–orbit coupling, so its gap with that may be too wide."], "on_the_method": {"known_error": "On compounds with a large volume per atom in our tests, it missed measured formation enthalpies by 0.06 eV per atom and volumes by 1.7% on average. Its competing phases and elements may have used any of our builds. Put on one zero, their energies agreed within 0.13 meV per atom in nine of ten, but about one magnetic run in fifty ended in another state."}}, "run_times": {"relaxation_and_ground_state": ["The learned potential PET-MAD, first guess at the structure, which DFT may not use (72 atoms): 16 s on 4 vCPUs (Intel Xeon).", "r²SCAN+rVV10 single point (72 atoms, 4 k-points, spin-polarised): 63 s on 16 vCPUs (Intel Xeon).", "r²SCAN+rVV10 single point (72 atoms, 4 k-points): 2.4 min on 4 vCPUs (Intel Xeon Platinum 8124M).", "r²SCAN+rVV10 relaxation (72 atoms, 4 k-points, 5 steps): 5 s on one H100 GPU.", "r²SCAN+rVV10 relaxation (72 atoms, 3×3×3 k-mesh, 2 steps): 38 s on 16 vCPUs (AMD EPYC).", "r²SCAN+rVV10 single point with band energies, 3 runs (72 atoms, 4 k-points): from 2.5 min to 5.0 min (both of those: bands at 27 k-points) on 16 vCPUs, summing to 12 min.", "r²SCAN+rVV10 single point with band energies (72 atoms, 4 k-points, bands at 12 k-points): 6 s on one H100 GPU.", "r²SCAN+rVV10+SOC single point with band energies (72 atoms, 4 k-points, bands at 6 k-points): 9 s on one H100 GPU.", "r²SCAN+rVV10+SOC single point with band energies (72 atoms, 4 k-points, bands at 6 k-points): 3.4 min on 16 vCPUs (AMD EPYC).", "Together these used 4.6 vCPU-hours and 20 s of an H100."]}}